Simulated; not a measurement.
{"formula": "MgGaAl4", "space_group": "Cmmm", "property": "relaxed structure and formation energy", "method": {"name": "r²SCAN", "program": "dft", "known_error": "On alloys and other crystals with few anions or none in our tests, it missed measured formation enthalpies by 0.05 eV per atom and volumes by 1.5% on average. Its competing phases and elements may have used any of our builds. Put on one zero, their energies agreed within 0.13 meV per atom in nine of ten, but about one magnetic run in fifty ended in another state."}, "notes": ["A learned potential took the relaxation's first steps, and DFT finished it. No distortion of lower symmetry was looked for, except any that an order of spins or orbitals brings, so the crystal may be unstable against one.", "The hull is built from a list of measured and predicted phases of these elements, in the same method. Most of those were relaxed by a learned potential and then loosely by DFT, which in a few left the potential's cell as it was.", "The states at the Fermi level are averaged over about 0.1 eV.", "A label such as Al1 counts that element's sites, in the structure's order.", "The formation energy is relative to hcp Mg, α-Ga and fcc Al.", "Our list of phases has no other structure of this formula, so none was compared."], "values": {"formation_energy_eV_per_atom": 0.009, "energy_above_hull_meV_per_atom": 68, "cohesive_energy_eV_per_atom": 3.14, "band_gap_eV": 0.0, "states_at_fermi_level_per_eV_per_atom": 0.35, "unenhanced_sommerfeld_coefficient_mJ_per_K2_per_mol_of_atoms": 0.83, "density_g_per_cm3": 3.31, "volume_Å3_per_atom": 16.88, "magnetic_order": "none", "dimensions_of_bonding": 3, "is_polar": false, "nearest_neighbours_Å": {"Al–Al": 2.81, "Mg–Ga": 2.84}, "neighbours": {"Mg": "4 Ga at 2.84 Å and 8 Al (4 at 2.92 and 4 at 2.95 Å) [cuboctahedron]", "Ga": "4 Mg at 2.84 Å and 8 Al (4 at 2.91 and 4 at 2.96 Å) [cuboctahedron]", "Al1": "8 Al (2 at 2.81, 4 at 2.84 and 2 at 2.86 Å), 2 Mg at 2.92 Å and 2 Ga at 2.96 Å [cuboctahedron]", "Al2": "8 Al (2 at 2.82, 4 at 2.84 and 2 at 2.86 Å), 2 Ga at 2.91 Å and 2 Mg at 2.95 Å [cuboctahedron]"}, "shortest_distances_of_other_pairs_Å": {"Mg–Mg": 3.96, "Ga–Ga": 3.96}, "lowest_mixture_of_other_formulas": [{"formula": "MgGaAl", "space_group": "Pnma", "share_of_atoms": 0.5, "formation_energy_eV_per_atom": -0.119, "structure_is_from": "Alexandria"}, {"formula": "Al", "share_of_atoms": 0.5}], "energy_above_that_mixture_meV_per_atom": 68}, "structure": {"cell": {"a": 3.958, "b": 12.561, "c": 4.074}, "sites": [["Mg", "2a", 0, 0, 0], ["Ga", "2c", 0.5, 0, 0.5], ["Al", "4i", 0, 0.3292, 0], ["Al", "4j", 0, 0.1699, 0.5]], "relaxed_in": "r²SCAN", "before_relaxation": {"source": "a calculated one from the Alexandria database", "space_group": "Cmmm", "cell": {"a": 4.044, "b": 12.555, "c": 4.13}, "sites": [["Mg", "2a", 0, 0, 0], ["Ga", "2c", 0.5, 0, 0.5], ["Al", "4i", 0, 0.3289, 0], ["Al", "4j", 0, 0.1702, 0.5]]}}, "notes_on_the_results": {"notes": ["No moments survive from a start with parallel spins."]}, "run_times": {"relaxation_and_ground_state": ["The learned potential PET-MAD, first guess at the structure, which DFT may not use (6 atoms): 10 s on 4 vCPUs (AMD EPYC).", "r²SCAN single point, 4 runs (6 atoms): from 5 s (288 k-points, light settings) to 10 s (864 k-points) on 4 vCPUs (AMD EPYC), summing to 30 s.", "r²SCAN relaxation (6 atoms, 378 k-points, 8 steps): 13 s on 4 vCPUs (AMD EPYC).", "r²SCAN relaxation (6 atoms, 864 k-points, 8 steps): 11 s on 16 vCPUs (AMD EPYC).", "r²SCAN single point with band energies (6 atoms, 480 k-points, bands at 358 k-points): 5 s on 16 vCPUs (AMD EPYC).", "Together these used 7.8 vCPU-minutes."]}}